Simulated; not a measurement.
{"formula": "Ba5Ho8Mn4O21", "space_group": "I4/m", "property": "relaxed structure and formation energy", "method": {"name": "r²SCAN+U (U = 1.7 eV on Mn)", "program": "our DFT code", "known_error": "On oxides and halides with a U in our tests, it missed measured formation enthalpies by 0.03 eV per atom and volumes by 1% on average. Its competing phases and elements may have used any of our builds. Put on one zero, their energies agreed within 0.13 meV per atom in nine of ten, but about one magnetic run in fifty ended in another state."}, "notes": ["The hull is built from a list of measured and predicted phases of these elements, in the same method. Most of those were relaxed by a learned potential and then loosely by DFT, which in a few left the potential's cell as it was.", "The energies of the metals with a U, and of O₂, F₂ and Cl₂, each have a shift that is fitted to measured formation enthalpies.", "A label such as Ba1 counts that element's sites, in the structure's order.", "The formation energy is relative to bcc Ba, hcp Ho (taken without spin, though weak 5d moments would lower that metal by about 20 meV per atom in r²SCAN with 4f frozen), Mn's fitted energy and O₂'s fitted energy.", "Our list of phases has no other structure of this formula, so none was compared.", "Ho is calculated as trivalent, with its 4f electrons held in the core, so their moment and levels are left out. Its PAW file is pslibrary's, regenerated with an added f projector that was set by agreement with VASP.", "Holding 4f in the core leaves false steps in formation energy from one lanthanide to the next. In our tests against measurement, and relative to La₂O₃, the sesquioxides in plain r²SCAN are bound too weakly by 0.4 eV for each Pr, 0.25 for Nd and 0.1 for Sm, and too strongly by up to 0.1 for Tb to Er and 0.2 for Tm. Gd's and Lu's, with 4f in the valence, are 0.15 and 0.2 too weak on that scale. The steps are smaller in alloys. The energy above the hull mostly cancels these steps. A frozen 4f shell overstates the lanthanides' contraction. In our r²SCAN tests against measured cells, insulators' volumes were typically 2% too large with Pr or Nd and 1 to 2% too small with Dy to Tm, against 0.5% too large with Y, La or Lu.", "Its gap is called direct or indirect in the zone of the magnetic cell, which is twice as large as the crystal's primitive cell and folds its bands.", "In our tests on oxides of divalent Mn or Ni, the gap in r²SCAN with a U was mostly too narrow, by up to 1.8 eV.", "r²SCAN+U can choose the wrong magnetic order, or give one to a crystal that really has none."], "caution": "Some of these results are doubtful; see the notes after them.", "values": {"formation_energy_eV_per_atom": -3.323, "energy_above_hull_meV_per_atom": 0, "band_gap_eV": 2.41, "gap_is_direct": true, "least_direct_gap_eV": 2.41, "density_g_per_cm3": 7.8, "volume_Å3_per_atom": 14.35, "magnetic_order_without_4f_moments": "antiferromagnetic", "kind_of_order_is_decided_in_this_method": true, "net_moment_without_4f_moments_μB_per_formula_unit": 0.0, "dimensions_of_bonding": 3, "is_polar": false, "nearest_neighbours_Å": {"Mn–O": 2.03, "Ho–O": 2.25, "Ba–O": 2.64}, "neighbours": {"Ba1": "10 O (2 at 2.86 and 8 at 2.92 Å)", "Ba2": "10 O at 2.64 to 3.25 Å", "Ho1": "7 O at 2.25 to 2.49 Å and 2 Mn at 2.90 and 3.07 Å", "Ho2": "7 O at 2.27 to 2.42 Å", "Mn": "5 O (1 at 2.03, 2 at 2.09 and 2 at 2.13 Å) and 2 Ho at 2.90 and 3.07 Å [MnO₅ square pyramid]", "O1": "4 Ho at 2.31 Å and 2 Ba at 2.86 Å", "O2": "1 Mn at 2.03 Å, 1 Ho at 2.49 Å and 4 Ba (1 at 2.64, 1 at 2.78 and 2 at 2.87 Å)", "O3 and O4": "1 Mn at 2.09 to 2.13 Å, 3 Ho at 2.25 to 2.42 Å and 2 Ba at 2.90 to 3.25 Å"}, "shortest_distances_of_other_pairs_Å": {"Ho–Ho": 3.26, "Ba–Mn": 3.29, "Ba–Ho": 3.47, "Ba–Ba": 3.97}, "lowest_mixture_of_other_formulas": [{"formula": "BaHo2O4", "space_group": "Pnma", "share_of_atoms": 0.553, "formation_energy_eV_per_atom": -3.721, "structure_is_from": "the Materials Project"}, {"formula": "BaMn2O3", "space_group": "Immm", "share_of_atoms": 0.316, "formation_energy_eV_per_atom": -2.311, "structure_is_from": "the Materials Project"}, {"formula": "Ho2O3", "space_group": "Ia-3", "share_of_atoms": 0.132, "formation_energy_eV_per_atom": -4.035, "structure_is_from": "the Materials Project"}], "energy_above_that_mixture_meV_per_atom": -6}, "measured": ["Measured at an unlisted temperature: a = 13.851 Å and c = 5.745 Å (Klüver et al., Journal of Alloys and Compounds, 1992; COD 2002557). The relaxed volume is 1.0% smaller. In the measured cell, the relaxed fractional coordinates put every atom within 0.18 Å of its measured place.", "Measured: volume 14.50 Å³/atom (diffraction)."], "structure": {"cell": {"a": 13.805, "c": 5.724}, "sites": [["Ba", "2a", 0, 0, 0], ["Ba", "8h", 0.1396, 0.4649, 0], ["Ho", "8h", 0.1699, 0.7521, 0], ["Ho", "8h", 0.3583, 0.5887, 0], ["Mn", "8h", 0.04, 0.2485, 0], ["O", "2b", 0, 0, 0.5], ["O", "8h", 0.0395, 0.6278, 0], ["O", "16i", 0.0489, 0.8227, 0.252], ["O", "16i", 0.1493, 0.2568, 0.2513]], "relaxed_in": "r²SCAN+U (U = 1.7 eV on Mn)", "before_relaxation": {"source": "a measured one from the Crystallography Open Database", "space_group": "I4/m", "cell": {"a": 13.851, "c": 5.745}, "sites": [["Ba", "2a", 0, 0, 0], ["Ba", "8h", 0.1394, 0.4657, 0], ["Ho", "8h", 0.1695, 0.7514, 0], ["Ho", "8h", 0.3581, 0.5884, 0], ["Mn", "8h", 0.0395, 0.2479, 0], ["O", "2b", 0, 0, 0.5], ["O", "8h", 0.027, 0.625, 0], ["O", "16i", 0.052, 0.819, 0.249], ["O", "16i", 0.149, 0.257, 0.252]]}}, "notes_on_the_results": {"notes": ["DFT reaches this structure both by itself and after a learned potential has taken the relaxation's first steps. No distortion of lower symmetry was looked for, except any that an order of spins or orbitals brings, so the crystal may be unstable against one.", "Through its 10 O, Ba1 shares faces with 8 Ho, edges with 4 Ho and 4 Mn, and corners with 10 Ba. Through its 10 O, Ba2 shares faces with 4 Ba, 4 Ho and 3 Mn, edges with 1 Ba and 2 Ho, and corners with 4 Ba, 5 Ho and 1 Mn. Through its 7 O, Ho1 shares faces with 3 Ba and 1 Mn, edges with 2 Ba, 5 Ho and 1 Mn, and corners with 3 Ba, 2 Ho and 2 Mn. Through its 7 O, Ho2 shares faces with 3 Ba and 2 Ho, edges with 1 Ba, 3 Ho and 2 Mn, and corners with 2 Ba, 3 Ho and 2 Mn. Through its 5 O, Mn shares faces with 3 Ba and 1 Ho, edges with 1 Ba and 3 Ho, and corners with 1 Ba and 4 Ho.", "The relaxed crystal is itself among the listed phases, one from the Materials Project, and the Materials Project or the COD lists a sample in its space group.", "In rougher runs, whose k-points may differ, another magnetic order lies only 2.2 meV per Mn above the one that is given, and has a gap in r²SCAN+U that is about 0.3 eV narrower.", "Occupations of the d shells' natural orbitals, out of 1 for each spin, with U = 1.7 eV on Mn: Mn, majority 0.99 × 3, 0.98, 0.95 and minority 0.12, 0.10, 0.06 × 2, 0.04."]}, "run_times": {"relaxation_and_ground_state": ["The learned potential PET-OMat, first guess at the structure, which DFT may not use (38 atoms): 9 s on 4 vCPUs (AMD EPYC).", "Our DFT code, r²SCAN+U single point, 16 runs (spin-polarised): from 12 s (38 atoms, 24 k-points, light settings) to 2.5 min (76 atoms, 48 k-points) on 16 vCPUs (AMD EPYC), summing to 10 min.", "Our DFT code, r²SCAN+U relaxation, 2 runs (38 atoms, spin-polarised, 6 steps): 25 s (12 k-points) and 41 s (24 k-points) on 16 vCPUs (AMD EPYC).", "Our DFT code, r²SCAN+U single point with band energies, 2 runs (76 atoms, 48 k-points, spin-polarised): 4.1 min (bands at 39 k-points) and 4.7 min (bands at 52 k-points) on 16 vCPUs (AMD EPYC).", "Together these used 5.5 vCPU-hours."]}}